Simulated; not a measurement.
{"formula": "NaEu2Se3", "space_group": "Immm", "property": "optical response and colour of a metal", "method": {"name": "r²SCAN+rVV10", "program": "dft", "known_error": "In our tests on 21 metals, its reflectance near 633 nm missed the measured one by 4 percentage points in the median, but by 19 to 28 in copper, TiN and AuAl₂, and in an earlier test by 38 in VN."}, "notes": ["The spectrum is that of independent particles, without local fields or spin–orbit coupling. The free electrons' damping isn't calculated, but taken as 0.1 eV. The transitions between bands are smeared by 0.1 eV, and their lifetimes, which would smooth peaks and dips, are left out.", "A reflectance is a flat surface's at normal incidence, and the colour is that of its mirror reflection in daylight. They and ε are means over polarisations. The film is free-standing and has that mean ε, and the sunlight is AM1.5G. The sphere is far smaller than the wavelength, and a value for a range is a mean over photon energy.", "These are the figures of the magnetic order that is given, and can change much with that order. The plasma energy and colour can be far off if the moments are false. r²SCAN+rVV10 misplaces the f levels of Eu, so the transitions from or to them are unreliable.", "The lowest plasmon is taken as the first energy at which ε₁ rises through zero with an ε₂ under 2, or under 5 if that zero is sharp. The strongest peak of energy loss can lie far higher.", "The remaining notes are on the crystal's structure and ground state.", "r²SCAN can make the volume of a compound of divalent Eu 5% too small."], "caution": "The crystal's structure or ground state is in some doubt; see the notes after the results.", "structure": {"cell": {"a": 4.264, "b": 5.967, "c": 12.725}, "sites": [["Na", "2a", 0, 0, 0], ["Eu", "4i", 0, 0, 0.3355], ["Se", "2d", 0.5, 0, 0.5], ["Se", "4j", 0.5, 0, 0.174]], "relaxed_in": "r²SCAN+rVV10", "starting_structure": "a calculated one, made by putting other elements into a structure from the Materials Project or the Crystallography Open Database and relaxing it with the learned potential PET-OMat"}, "values": {"unscreened_plasma_energy_of_free_electrons_eV": 1.03, "least_unscreened_plasma_energy_over_polarisations_eV": 0.76, "polarisation_of_plasmon_and_onset": "along b", "lowest_plasmon_eV": 0.61, "interband_onset_eV": null, "width_of_clear_window_above_plasmon_eV": 0.0, "reflectance_percent": {"450 nm": 20, "550 nm": 19, "633 nm": 19, "650 nm": 19}, "permittivity_at_633_nm": {"ε1": 6.2, "ε2": 1.6}, "interband_ε2": {"0.5 eV": 3.4, "0.75 eV": 1.1, "1 eV": 0.22, "1.25 eV": 0.21, "1.5 eV": 1.8, "2 eV": 1.7, "3 eV": 1.5, "5 eV": 5.6}, "colour_CIELAB": {"L*": 51, "a*": 1, "b*": -1, "C*": 2}, "sunlight_absorbed_by_an_opaque_piece_percent": 82, "daylight_through_a_10_nm_film_percent": 79, "width_of_hyperbolic_range_eV": 0.0, "absorption_of_a_small_sphere_in_water_um2_per_um3": {"400 to 700 nm": 4.0, "700 to 1350 nm": 1.5}, "mean_interband_ε2_from_800_to_2500_nm": 1.0}, "ground_state": {"method": "r²SCAN+rVV10", "program": "dft", "energy_above_hull_meV_per_atom": 0, "magnetic_order": "ferromagnetic"}, "notes_on_the_results": {"notes": ["The free electrons' plasma energy is 1.03 eV (1.1 along a, 1.2 along b and 0.8 along c). The plasmon is given for light polarised along b, where the crystal conducts best. With the transitions between bands, the lowest plasmon lies at 0.61 eV, where that polarisation's ε₁ rises through zero and ε₂, with the free electrons' part, is 1.9. By axis, the lowest plasmons are: none under 8 eV (a zero at 0.62 eV is too damped) along a, 0.61 eV along b and none under 8 eV (a zero at 0.48 eV is too damped) along c.", "Up to 8 eV, the mean ε₂ of the transitions between bands has a local peak of 7.1 at 6.4 eV. For light polarised along b, the ε₂ of the transitions between bands is already over 1 at 0.3 eV, the lowest energy that is looked at, so no onset is given. But it falls under 1 higher up. Counting only energies below 5 eV, it stays there longest from 1.63 eV, and that stretch ends at 2.63 eV. It is over 1 at the plasmon, so no clear window, in which it would stay under 1, opens there.", "At 633 nm, depending on the polarisation, it reflects 20% along a, 18% along b and 19% along c, a contrast of 2 points.", "Between 0.5 and 5 eV, a small sphere of it in water absorbs with its most prominent peak at 0.51 eV, where its cross-section for each volume is 11 μm² per μm³ and ε is −2.5 + 3.0i for the polarisation that absorbs most. By 5 eV that cross-section has risen further, to 30. The sphere's plasmon needs ε₁ near −3.5 and a small ε₂.", "From 7.53 eV to 7.69 eV, ε₁ is negative for one polarisation and positive for another, and that is the widest of several such stretches. But to count as hyperbolic it has to be larger in size than ε₂ in both, and no such range is 0.05 eV wide. Within that stretch it comes nearest at 7.64 eV, where ε is 0.06 + 7.1i along a, 0.13 + 6.1i along b and −0.13 + 6.1i along c.", "The remaining notes are on the crystal's structure and ground state.", "r²SCAN puts europium's filled 4f states too high, which often closes a gap, and then makes its magnetic order unreliable. In that functional the crystal's electrons nearly fill whole bands, so the real one may well be a semiconductor.", "r²SCAN+rVV10 can choose the wrong magnetic order in a metal."]}, "run_times": {"this_property": ["r²SCAN+rVV10 single point with independent-particle optics (6 atoms, 576 k-points, 122 bands, k·p interpolation between the k-points, spin-polarised): 53 s on 16 vCPUs (Intel Xeon)."]}}